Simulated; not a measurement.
{"property": "XPS core-level shifts at a defect", "host": "wurtzite AlN", "formula": "AlN", "space_group": "P6_3mc", "defect": "Sc on a site of Al next to a vacancy of Al", "symbol": "Sc_Al–v_Al(-3)", "charge": -3, "series": ["Core-level shifts of Sc in wurtzite AlN", "Core-level shifts of the host's atoms around a guest on a site of Al next to a vacancy of Al in wurtzite AlN"], "method": "Every value is calculated by DFT, and not measured, in the plane-wave PAW program VASP 6.6.1. The cell has 160 sites, on a lattice from r²SCAN in our DFT code, with one mean-value k-point, a cutoff of 410 eV and the PAW files Al_GW, N and Sc_sv. The start is the lowest state of this charge in an earlier search of many sites, shapes and spins, in r²SCAN and HSE06. Its relaxation is in the meta-GGA r²SCAN, as a closed shell. That state's bonds, charges and core levels are used to choose at most three atoms, within 5.5 Å of the defect. On that structure, r²SCAN, the screened hybrid HSE06 and the GGA PBEsol give each one's binding energy as the difference of two total energies (ΔSCF), without and with a whole core hole. Its electron leaves the cell, the valence electrons relax, and the atoms and the other core electrons are held. The hole has no spin, and there is no spin–orbit coupling. Such an energy holds a constant of the PAW file, so only its shift is given, from a reference in the same supercell. Our own code aligns each cell with the perfect one by its far atoms' core levels, and takes out the potential of a charged defect's images, as Kumagai and Oba's point charges (Phys. Rev. B 89, 195205) in the crystal's calculated static permittivity. Bader charges are from critic2, with the smooth valence density summed in the whole density's basins, so they can differ from all-electron ones. The warm-ups start from neutral atoms' density, which in a charged cell draws a harmless warning from VASP's mixer (BRMIX).", "definitions": "A positive shift is to a higher binding energy. It's that between two peaks of one sample, with one Fermi level, in the limit of few defects. A defect that moves the Fermi level also moves all the peaks together, which isn't counted. A charged defect's own potential is counted, with no screening by free carriers or by a nearby defect of the other sign. The initial-state part is from the Kohn–Sham core level in the ground state, and the screening part is the rest, which is negative where the electrons screen the hole better than at the reference. The final state is the one that an SCF with a closed shell reached, and there are no satellites, widths or intensities. Few atoms lie beside a dilute defect, so a shift doesn't show that its peak could be seen. A small v is a vacancy.", "lab_check": "This method missed its lab check, whose mark was a mean miss of 25%. On 36 shifts of a host's atom with one or two known bonds changed, r²SCAN's mean miss was 0.63 eV, or 56% of the measured shifts' mean size (59% in HSE06 and 52% in PBEsol). Of the 34 that were measured at 0.3 eV or more, it gave 33 the right sign and 1 almost no shift, but it gave the smaller shift of Si–H in silicon the wrong sign. All are lines of O, C, Si, Ge or As, so no metal's line was checked, and none was measured at a lone defect in a bulk crystal. They are of the same bond at a surface, at an interface or in a film, where its strain, screening and charge differ. Our shift was too large in 13 of the 14 where our defect was charged (mostly O–H), and too small in 15 of the 22 where it was neutral. On 6 shifts between two forms of a guest, mostly in heavily doped or implanted samples, r²SCAN's mean miss was 2.55 eV (89%), with every sign right. Most of that miss is from two shifts in SiO₂ between forms of opposite charge, which it made about 2.5 times too large.", "known_error": "In our tests in r²SCAN, a cell about twice as large moved 35 shifts at 16 charged defects by a mean 0.02 eV (1.5% of their mean size) and at most 0.08, and 12 shifts at 6 neutral ones by a mean 0.04 eV (6%) and at most 0.15, at a deep defect in silicon. A cutoff of 600 eV with harder PAW files for the light elements moved 20 shifts by a mean 0.01 eV (0.7%). Like atoms' core levels in the perfect cells differ by up to 0.04 eV, and mostly by under 0.01, so a shift of under 0.1 eV means little. Searching 61 defects again, with three times the random moves, found a lower state at 7 of their 183 stable charges (4%).", "lines": [{"line": "Sc 2p", "atom": "Sc1", "which": "the defect's own Sc", "neighbours_in_r²SCAN": "5 N at 1.94 to 2.65 Å", "Bader_charge_in_r²SCAN_e": 1.85, "against": "the line of Sc_Al(0) in the same crystal", "shift_eV": {"r²SCAN": -1.64, "HSE06": -1.65, "PBEsol": -1.62}, "agreement_between_methods": "The three methods agree on the sign. They span 0.03 eV, or 2% of their mean size.", "parts_in_r²SCAN_eV": {"initial_state": -1.55, "screening": -0.09}, "alignment_and_images_included_in_r²SCAN_eV": -1.3, "reference_sites_in_r²SCAN": [{"neighbours": "4 N at 2.04 to 2.08 Å", "Bader_charge_e": 1.85}]}, {"line": "N 1s", "atom": "N2", "which": "the N whose bonds the defect changes most, or one of several such, which is on or near a site of its own, 1.9 Å from the nearest part of the defect", "neighbours_in_r²SCAN": "3 Al at 1.78 to 2.32 Å and 1 Sc at 1.94 Å", "Bader_charge_in_r²SCAN_e": -2.15, "against": "the line of N in the perfect crystal", "shift_eV": {"r²SCAN": -2.88, "HSE06": -2.91, "PBEsol": -2.75}, "agreement_between_methods": "The three methods agree on the sign. They span 0.16 eV, or 6% of their mean size.", "parts_in_r²SCAN_eV": {"initial_state": -2.64, "screening": -0.24}, "alignment_and_images_included_in_r²SCAN_eV": -1.28, "reference_sites_in_r²SCAN": [{"neighbours": "4 Al at 1.89 to 1.90 Å", "Bader_charge_e": -2.4}]}, {"line": "N 1s", "atom": "N6", "which": "of the N at and around the defect, the one with the largest initial-state shift, which is on or near a site of its own, 2.1 Å from the nearest part of the defect", "neighbours_in_r²SCAN": "3 Al at 1.78 to 1.80 Å", "Bader_charge_in_r²SCAN_e": -2.33, "against": "the line of N in the perfect crystal", "shift_eV": {"r²SCAN": -2.98, "HSE06": -3.01, "PBEsol": -2.87}, "agreement_between_methods": "The three methods agree on the sign. They span 0.14 eV, or 5% of their mean size.", "parts_in_r²SCAN_eV": {"initial_state": -2.9, "screening": -0.08}, "alignment_and_images_included_in_r²SCAN_eV": -1.23, "reference_sites_in_r²SCAN": [{"neighbours": "4 Al at 1.89 to 1.90 Å", "Bader_charge_e": -2.4}]}], "structure_in_r²SCAN": {"shape": "One Sc lies 0.34 Å from a 4-fold site of Al, with 5 N at 1.94 to 2.65 Å. A 4-fold site of Al is empty, 2.77 Å from the Sc.", "largest_force_eV_per_Å": 0.03, "nearest_and_most_shifted_atoms": {"columns": "atom, x, y and z (Å from the defect's middle), Bader charge (e), and initial-state shift (eV; Al 2p, N 1s and Sc 2p) from its own site in the perfect crystal, or for one of the defect's own atoms from its reference", "rows": ["Sc1 -0.748 -0.435 1.080 +1.85 -1.55", "N2 0.920 0.536 1.297 -2.15 -2.64", "N3 -0.988 -0.575 -1.560 -2.32 -2.25", "N4 -2.536 0.560 0.762 -2.28 -1.67", "N5 -0.790 -2.488 0.759 -2.28 -1.67", "N6 2.469 -0.576 -1.704 -2.33 -2.90", "N7 0.747 2.441 -1.707 -2.33 -2.88", "N8 -0.851 -0.491 3.322 -2.31 -1.60", "Al9 -2.417 0.456 -1.116 +2.39 -1.68", "Al10 -0.819 -2.328 -1.116 +2.39 -1.67", "Al11 -0.782 -0.451 -3.400 +2.39 -1.21", "Al12 2.292 -0.459 -3.488 +2.39 -1.62", "Al13 0.753 2.224 -3.492 +2.39 -1.60", "N14 0.739 0.431 -4.130 -2.40 -1.27", "Al15 3.819 0.417 -1.086 +2.40 -1.69", "Al16 0.760 0.440 3.610 +2.41 -1.02", "Al17 -0.783 3.114 -1.084 +2.40 -1.69", "Al18 2.281 3.115 -1.087 +2.40 -1.68"]}, "references": {"Sc_Al(0)": "One Sc lies on a 4-fold site of Al, with 4 N at 2.04 to 2.08 Å."}, "primitive_cell_Å": ["3.1071 0.0000 0.0000", "-1.5536 2.6908 0.0000", "0.0000 0.0000 4.9789"], "supercell_matrix": [[-4, 0, 0], [1, -2, 2], [2, 5, 0]], "nearest_image_Å": 12.4}, "run_times": ["r²SCAN relaxation in VASP, with core levels and a triplet's single point, 2 runs (159 to 160 atoms): 415 to 652 s each on 16 vCPUs (AMD EPYC, Intel Xeon).", "r²SCAN relaxation of the perfect cell in VASP, with core levels (160 atoms): 205 s on 16 vCPUs (AMD EPYC).", "r²SCAN single point in VASP, and its Bader charges in critic2, 3 runs (159 to 160 atoms): 189 to 268 s each on 16 vCPUs (AMD EPYC, Intel Xeon).", "r²SCAN single points without a core hole and with each, in VASP, from a semilocal warm-up, 3 runs (159 to 160 atoms): 313 to 1,984 s each on 16 vCPUs (AMD EPYC).", "HSE06 single point without a core hole, in VASP, from a semilocal warm-up, 3 runs (159 to 160 atoms): 460 to 629 s each on 16 vCPUs (AMD EPYC, Intel Xeon).", "HSE06 single point with a core hole, in VASP, from a semilocal warm-up, 5 runs (159 to 160 atoms): 400 to 2,762 s each on 16 vCPUs (AMD EPYC).", "PBEsol single points without a core hole and with each, in VASP, from a semilocal warm-up, 3 runs (159 to 160 atoms): 100 to 755 s each on 16 vCPUs (AMD EPYC, Intel Xeon).", "PBEsol single point without a core hole, in VASP, from a semilocal warm-up (160 atoms): 59 s on 16 vCPUs (Intel Xeon)."]}